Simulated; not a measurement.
{"formula": "Cu3CrTe3S", "space_group": "R3m", "property": "electric field gradients and quadrupole couplings", "method": {"name": "r²SCAN", "program": "dft", "known_error": "In our tests on 74 crystals, none a known magnet or with a U, 83 quadrupole couplings lay typically 10% from the measured ones, but small ones can be far off, and in four salts with nearly degenerate d orbitals Fe's Mössbauer splittings were mostly 1.6 to 3 times too large."}, "notes": ["The gradients are for atoms at rest. Vzz is the tensor's principal value of largest size. A coupling is the size of eQVzz/h, for the isotope's tabulated quadrupole moment Q (Stone, IAEA, INDC(NDS)-0833, 2021).", "Spin–orbit coupling is left out, which can move the gradients at and beside Te. In our tests it moved some heavy elements' by next to nothing, and Bi's in Bi₂Se₃ by over half.", "The remaining notes are on the crystal's structure and ground state.", "Without a U, r²SCAN can turn an insulating sulfide or selenide with moments into a metal, as r²SCAN did GaV₄S₈ in our tests, though most such metals had no gap in HSE06 either.", "r²SCAN can give a metal moments that are too large, or that the real one lacks, and can choose the wrong order."], "caution": "Some of these results are doubtful; see the notes after them.", "values": {"sites": {"Cu": {"Vzz_1e21_V_per_m2": -2.5, "asymmetry": 0.14, "isotope": "63Cu", "quadrupole_coupling_size_MHz": 13.3, "highest_NQR_line_MHz": 6.68}, "Cr": {"Vzz_1e21_V_per_m2": -1.09, "asymmetry": 0.85, "isotope": "53Cr", "quadrupole_coupling_size_MHz": 3.95, "highest_NQR_line_MHz": 2.2}, "Te": {"Vzz_1e21_V_per_m2": 4.9, "asymmetry": 0.72}, "S": {"Vzz_1e21_V_per_m2": -1.34, "asymmetry": 0.05, "isotope": "33S", "quadrupole_coupling_size_MHz": 2.25, "highest_NQR_line_MHz": 1.12}}}, "structure": {"cell": {"a": 8.085, "c": 10.224}, "sites": [["Cu", "9b", 0.1588, 0.8412, 0], ["Cr", "3a", 0, 0, 0.1693], ["Te", "9b", 0.1728, 0.8272, 0.2522], ["S", "3a", 0, 0, 0.9521]], "relaxed_in": "r²SCAN", "starting_structure": "a calculated one, made by putting other elements into a structure from the Materials Project or the Crystallography Open Database and relaxing it with the learned potential PET-OMat"}, "ground_state": {"method": "r²SCAN", "program": "dft", "energy_above_hull_meV_per_atom": 95, "magnetic_order": "antiferromagnetic"}, "notes_on_the_results": {"notes": ["Among the atoms of Cu, Vzz lies along 3 different directions.", "By Löwdin's projections, Cu's d orbitals hold 9.73 electrons, and dxy + dx²−y² − (dxz + dyz)/2 − dz² is 0.00, with z along the axis of Vzz. These counts move charge from anions to cations, so they compare only between sites with like neighbours, and to about 0.03 electron. A positive imbalance makes Vzz more positive, but uneven p orbitals, which aren't counted, often outweigh it.", "At Cr, Te and S, a coarser mesh of k-points may change the gradient by up to a quarter, or by 0.04 × 10²¹ V/m² where it is small.", "The gradients are those of the magnetic state, whose order, uneven filling of the orbitals or slight distortion can give a site a gradient or an asymmetry that the structure's symmetry forbids. Where it makes a site's atoms differ, the largest is given. Vzz runs from −2.50 to −2.34 at Cu and from −3.18 to +4.90 at Te. An NQR line leaves out the hyperfine field of that order, which would split it.", "Where the asymmetry is near 1, Vzz's sign and axis say little.", "The remaining notes are on the crystal's structure and ground state.", "In its magnetic order, a distortion strains the crystal by up to 1.7%, which is averaged out in the structure that is given."]}, "run_times": {"this_property": ["r²SCAN single point with electric field gradients, 2 runs (16 atoms, spin-polarised): 75 s (216 k-points) and 3.3 min (512 k-points) on 16 vCPUs (AMD EPYC).", "r²SCAN single point (16 atoms, 216 k-points, spin-polarised): 56 s on 16 vCPUs (AMD EPYC).", "Together these used 88 vCPU-minutes."]}}